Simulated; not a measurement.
{"formula": "Ba3Sc4O9", "space_group": "R-3m", "property": "point defect", "of": {"defect": "N on O's site", "site": ["O", "18h", 0.1614, 0.8386, 0.7769]}, "method": {"name": "HSE06 supercell at one k-point, with the atoms held where r²SCAN left them after a search in PBEsol, and corrected for its size", "program": "VASP 6.6.1, with our DFT code for the band gap and the permittivities, and pydefect 0.10.1 for the correction", "known_error": "Only two deep acceptors' levels were checked, which were 0.06 and 0.13 eV deeper than measured."}, "notes": ["Only the nearest neighbours are listed, so longer bonds may be left out.", "The remaining notes are on the crystal's structure and ground state.", "The gap in r²SCAN is typically 20 to 30% too narrow, by our tests."], "caution": "Some of these results are doubtful; see the notes after them.", "structure": {"cell": {"a": 5.789, "c": 23.816}, "sites": [["Ba", "3a", 0, 0, 0], ["Ba", "6c", 0, 0, 0.4211], ["Sc", "6c", 0, 0, 0.1577], ["Sc", "6c", 0, 0, 0.2821], ["O", "9e", 0.5, 0, 0], ["O", "18h", 0.1614, 0.8386, 0.7769]], "relaxed_in": "r²SCAN", "starting_structure": "a calculated one, made by putting other elements into a structure from the Materials Project or the Crystallography Open Database and relaxing it with the learned potential PET-OMat"}, "values": {"host_band_gap_eV": 4.95, "stable_charges": [2, 1, -1], "further_charges_may_be_stable": true, "transition_levels": [{"charges": "+2/+1", "above_valence_band_eV": 1.34, "below_conduction_band_eV": 3.62}, {"charges": "+1/-1", "above_valence_band_eV": 2.02, "below_conduction_band_eV": 2.93}]}, "ground_state": {"method": "r²SCAN", "program": "our DFT code", "energy_above_hull_meV_per_atom": 0, "magnetic_order": "none"}, "notes_on_the_results": {"notes": ["Charges from +3 to −1 were calculated, in a supercell of 64 atoms whose images lie 10.4 Å apart. There, at one mean-value k-point, away from Γ, VASP relaxed 16 defect structures with PBEsol, and then, with r²SCAN, the best at each charge that the defect held. A relaxation stops, often at its first step in the second functional, once it is predicted to gain under 4 meV more in the first or 8 meV in the second, and that gain is counted. One that runs out of steps may have up to 50 meV left. The size correction (after Kumagai and Oba) uses a static permittivity of 24 to 31 by axis. Of two sites it is on the one that is lowest at a charge of −1, by 0.23 eV in PBEsol. Its other charges were started only there, and on another site its levels may differ.", "VASP then ran HSE06 on five of the defect's structures and on the perfect cell, with the atoms held. Those are the states that were stable in r²SCAN or might become so, and the hybrid hasn't tested any other charge. The valence-band top is the perfect cell's highest level, moved by r²SCAN's step from its k-point to the true top, and the gap of 5.0 eV is HSE06's by our DFT code.", "As the Fermi level rises through the gap, the defect's charge goes from +2 to +1, then −1. (+2/+1) lies 1.34 eV above the valence-band top and 3.62 eV below the conduction-band bottom. (+1/−1) lies 2.02 eV above the valence-band top and 2.93 eV below the conduction-band bottom. It takes more than one electron at once, but there the charge 0 lies 0.08 eV higher, so near that a negative U isn't shown.", "Counting from the valence-band top, the study from r²SCAN's energies, in the same gap, has (+2/+1) at 1.27 eV; (+1/0) at 1.82 eV; (0/−1) at 1.92 eV.", "At a charge of −1, it has 3 Sc at 2.03 to 2.17 Å and 2 Ba at 2.93 Å, where O had 3 Sc at 2.06 to 2.25 Å and 2 Ba at 2.94 Å. At a charge of +1, it has 1 O at 1.54 Å, 2 Sc at 2.11 to 2.18 Å and 2 Ba at 2.91 to 3.05 Å, where O had 3 Sc at 2.06 to 2.25 Å and 2 Ba at 2.94 Å (of which 1 Sc is now 2.35 Å away), and lies 0.3 Å off the site, and one O atom has moved 1.5 Å towards the defect's site. At a charge of +2, with one unpaired electron and 65% of the atoms' spin on one N, it has 1 O at 1.40 Å, 2 Sc at 2.17 to 2.24 Å and 1 Ba at 2.97 Å, where O had 3 Sc at 2.06 to 2.25 Å and 2 Ba at 2.94 Å (of which 1 Ba is now 3.22 Å away and 1 Sc is now 2.51 Å away), and lies 0.5 Å off the site, and one O atom has moved 1.2 Å towards the defect's site.", "HSE06 often makes so wide a gap too narrow, by a few tenths of an eV or, in the widest, by over 2 eV, so levels may lie further from one edge or both than is given, and one just inside the true gap may be missed."]}, "run_times": {"this_property": ["Our DFT code, r²SCAN single point (16 atoms, 49 k-points): 5 s on 4 vCPUs (AMD EPYC).", "Our DFT code, HSE06 single point with band energies (16 atoms, 25 k-points, bands at 4 k-points): 52 s on 16 vCPUs (AMD EPYC).", "Our DFT code, r²SCAN single point with band energies (16 atoms, 108 k-points, bands at 4 k-points): 9 s on 4 vCPUs (AMD EPYC).", "Our DFT code, r²SCAN DFPT Γ-point phonons, permittivity and Born charges with their ground state (16 atoms, 49 k-points, further k-points of its own for the field's response): 27 s on 16 vCPUs (AMD EPYC).", "pydefect, finite-size charge corrections, 21 runs: 2 to 3 s each on 4 vCPUs (AMD EPYC), summing to 49 s.", "Its runs, timed or not, include those on the perfect crystal, and the semilocal search for the defect's structures."]}}